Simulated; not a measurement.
{"property": "binding energies and charge levels of a defect pair", "host": "silicon", "formula": "Si", "space_group": "Fd-3m", "defect": "Al on a site of Si next to a vacancy of Si", "symbol": "Al_Si–v_Si", "method": "The defects' values and the gaps are calculated by DFT, and not measured. The main ones are the hybrid HSE06's, with r²SCAN's beside them where those were obtained. The program is the DFT code (and for some runs version 0.2.0), a plane-wave PAW code, at 420 eV, with one mean-value k-point in each supercell. In every functional the cell is held at r²SCAN's lattice, and the host's sites and the distances between them are r²SCAN's. At each charge r²SCAN relaxed many starts in the small cell (sites, bonds made or broken, spins and random moves), and the best of those in the main cell. HSE06 then relaxed the best few at the charges that might be stable, with further starts where a carrier might settle on one atom. In the main cell the lowest states' energies add r²SCAN's change from that k-point to a 2×2×2 mesh. Charged cells have Kumagai and Oba's correction (Phys. Rev. B 89, 195205), by our own code, with the static permittivity. Band edges are the perfect crystal's in the same functional, a hybrid's from a coarse mesh plus r²SCAN's change to a fine one, and they aren't shifted to the measured gap. As a check of the size, r²SCAN's lowest structures were relaxed again in the large cell. There is no spin–orbit coupling, dispersion term or vibrational energy. Each run's spin is collinear and fixed. Open shells with no net spin were tried only on dangling bonds in a covalent crystal, or where some moments had turned over by themselves. Holes on separate anions were mostly tried only with parallel spins, so their net spin is undecided.", "known_error": "Against 60 measured levels of pairs, most of them in Si and none a deep one in an oxide, this method's HSE06 missed by 0.09 eV on average and by at most 0.42, so close levels or spins may be in the wrong order, and 14 of the 60 came out metastable or at or beyond a band's edge. Against 18 measured binding energies HSE06 missed by 0.21 eV on average and by at most 0.74, nearly always binding too strongly. Other functionals' values weren't checked against measurements. Levels in wide-gap oxides and nitrides are probably less sure, since they move with the share of exact exchange. The large cell moved about 95% of r²SCAN's levels and bindings by 0.09 eV or less, though it tends to move a layered host's further. Searching 61 defects again, with three times the random moves, found a lower state in HSE06 for 5 of them, by 0.2 to 0.5 eV, and at 7 of 183 stable charges.", "definitions": "The two parts are nearest neighbours of their kinds of site, and an interstitial lies beside its partner or on an atom beside it. A binding energy is the separate parts' energy less the pair's, so it's positive where they attract. At a fixed charge the parts share it in the cheapest way that their counted states allow, which may leave a hole (h⁺) or an electron (e⁻) to the crystal. At a given Fermi level each has its own stable charge, and electrons come and go at that level. A neutral defect is the lowest of its neutral state and its charged ones with their carriers given to the crystal, at the band's edge or self-trapped. Each charge has the lowest sites, shape and spin that were found for it, so a level may join states on unlike sites. Levels are thermodynamic. Stable charges, structures and unlabelled values are HSE06's. A level at or just beyond an edge is of a localised state, and may lie inside the real gap, above all where HSE06's is too narrow. Another functional's values are for the same charges, from its own valence band, and may lie outside its own gap. They're left out where no such state was obtained in it, or its lowest isn't counted. A state isn't counted if a carrier has over 30% of its weight spread on the far half of the atoms, so shallow, hydrogen-like levels are missing, and such a donor or acceptor shows as charged across the gap. Nor is one in which the host breaks down at an extreme charge, by joining its anions with more holes than the parts bring or by further atoms leaving their sites, though most that have a milder charge's shape do count, as do most pairs with v_O at +2. Such states weren't searched in full. A state's energy is its cell's less the perfect cell's, with its electrons exchanged at the valence band's top and no reservoir for its atoms. Its nearest atoms are in Å from its middle. An atom's moment is the spin in its share of the cell, which can be a neighbour's dangling bond's. A small v is a vacancy.", "notes_with_values_in_HSE06_unless_they_name_another_method": ["Some of these results are doubtful; see the notes after them."], "band_gap_eV": {"HSE06": 1.14, "r2SCAN": 0.77}, "binding_energies": {"at_fixed_charge": [{"reaction": "Al_Si(-1) + v_Si(+2) → Al_Si–v_Si(+1)", "binding_eV": {"HSE06": 1.63, "r2SCAN": 1.63, "r2SCAN_in_the_large_cell": 1.71}}, {"reaction": "Al_Si(-1) + v_Si(+1) → Al_Si–v_Si(0)", "binding_eV": {"HSE06": 1.5, "r2SCAN": 1.49, "r2SCAN_in_the_large_cell": 1.46}}, {"reaction": "Al_Si(-1) + v_Si(0) → Al_Si–v_Si(-1)", "binding_eV": {"HSE06": 1.24, "r2SCAN": 1.26, "r2SCAN_in_the_large_cell": 1.25}}, {"reaction": "Al_Si(-1) + v_Si(-1) → Al_Si–v_Si(-2)", "binding_eV": {"HSE06": 1.08, "r2SCAN": 1.03, "r2SCAN_in_the_large_cell": 1.06}}], "by_fermi_level_in_HSE06": [{"fermi_level": "the valence band's top", "reaction": "Al_Si(-1) + v_Si(+2) → Al_Si–v_Si(+1)", "binding_eV": {"HSE06": 1.63}}, {"fermi_level": "mid-gap", "reaction": "Al_Si(-1) + v_Si(0) → Al_Si–v_Si(-1)", "binding_eV": {"HSE06": 1.24}}, {"fermi_level": "the conduction band's bottom", "reaction": "Al_Si(-1) + v_Si(-2) → Al_Si–v_Si(-2) + e⁻", "binding_eV": {"HSE06": 0.92}}], "between_neutral_defects_in_HSE06": {"binding_eV": {"HSE06": 1.65}, "with_their_carriers_in_the_crystal": ["Al_Si(-1)"]}, "further_apart_in_r2SCAN": {"charge": -1, "about": "Some pairings beyond nearest neighbours, on the nearest pair's kinds of site, each relaxed once at its spin, with no search. A negative energy means that it's bound more strongly.", "pairings": [{"sites_apart_Å": 3.85, "energy_above_the_nearest_pair_eV": {"r2SCAN": 0.81}}, {"sites_apart_Å": 4.52, "energy_above_the_nearest_pair_eV": {"r2SCAN": 1.29}}, {"sites_apart_Å": 5.45, "energy_above_the_nearest_pair_eV": {"r2SCAN": 1.29}}]}}, "stable_charges_in_HSE06": [1, 0, -1, -2], "charge_transition_levels": [{"transition": "(+1/0)", "above_valence_band_eV": {"HSE06": 0.22, "r2SCAN": 0.03, "r2SCAN_in_the_large_cell": 0.13}, "below_conduction_band_in_HSE06_eV": 0.92}, {"transition": "(0/-1)", "above_valence_band_eV": {"HSE06": 0.41, "r2SCAN": 0.29, "r2SCAN_in_the_large_cell": 0.29}, "below_conduction_band_in_HSE06_eV": 0.74}, {"transition": "(-1/-2)", "above_valence_band_eV": {"HSE06": 0.87, "r2SCAN": 0.68, "r2SCAN_in_the_large_cell": 0.68}, "below_conduction_band_in_HSE06_eV": 0.27}], "levels_at_or_just_beyond_an_edge_in_HSE06": [{"transition": "(-2/-3)", "above_valence_band_eV": {"HSE06": 1.14, "r2SCAN": 0.97, "r2SCAN_in_the_large_cell": 0.95}, "below_conduction_band_in_HSE06_eV": 0.01}], "parts_alone": {"Al_Si": {"stable_charges_in_HSE06": [-1], "charge_transition_levels": []}, "v_Si": {"stable_charges_in_HSE06": [2, 1, 0, -1, -2], "charge_transition_levels": [{"transition": "(+2/+1)", "above_valence_band_eV": {"HSE06": 0.09, "r2SCAN": -0.12, "r2SCAN_in_the_large_cell": -0.12}, "below_conduction_band_in_HSE06_eV": 1.05}, {"transition": "(+1/0)", "above_valence_band_eV": {"HSE06": 0.15, "r2SCAN": 0.06, "r2SCAN_in_the_large_cell": 0.08}, "below_conduction_band_in_HSE06_eV": 1.0}, {"transition": "(0/-1)", "above_valence_band_eV": {"HSE06": 0.71, "r2SCAN": 0.46, "r2SCAN_in_the_large_cell": 0.48}, "below_conduction_band_in_HSE06_eV": 0.43}, {"transition": "(-1/-2)", "above_valence_band_eV": {"HSE06": 0.99, "r2SCAN": 0.79, "r2SCAN_in_the_large_cell": 0.75}, "below_conduction_band_in_HSE06_eV": 0.16}]}}, "states": [{"method": "HSE06, with r²SCAN's change to the finer mesh in its energy", "charge": 1, "stable_for_fermi_levels_eV": [0.0, 0.22], "net_spin_μB": 0, "structure": "One Al lies on a 4-fold site of Si, with 3 Si at 2.46 Å. A 4-fold site of Si is empty, 2.08 Å from the Al.", "energy_eV": {"HSE06": 738.513}, "of_which_Kumagai_Oba_correction_eV": 0.026, "nearest_atoms": ["Al -0.60 -0.60 -0.60", "Si -0.76 1.94 1.93", "Si 1.94 -0.76 1.93", "Si 1.95 1.95 -0.78", "Si -2.09 -2.09 0.67", "Si -2.09 0.67 -2.09", "Si 0.67 -2.09 -2.09"], "next_state_found": {"method": "HSE06, with r²SCAN's change to the finer mesh in its energy", "higher_by_eV": {"HSE06": 0.09}, "net_spin_μB": 0, "structure": "One Al lies between the sites, with 6 Si at 2.79 to 2.80 Å. A 4-fold site of Si is empty, 1.17 Å from the Al. A 4-fold site of Si is empty, 1.19 Å from the Al. The two empty sites are 2.36 Å apart."}}, {"method": "HSE06, with r²SCAN's change to the finer mesh in its energy", "charge": 0, "stable_for_fermi_levels_eV": [0.22, 0.41], "net_spin_μB": 1, "structure": "One Al lies between the sites, with 6 Si at 2.75 to 2.80 Å. A 4-fold site of Si is empty, 1.20 Å from the Al. A 4-fold site of Si is empty, 1.16 Å from the Al. The two empty sites are 2.36 Å apart. Its largest moments, in μB, are 0.20 on Si and 0.19 on Si.", "energy_eV": {"HSE06": 738.734}, "of_which_Kumagai_Oba_correction_eV": 0, "nearest_atoms": ["Al -0.01 -0.01 -0.01", "Si 1.89 1.89 -0.70", "Si -1.88 -1.89 0.70", "Si 1.89 -0.70 1.92", "Si -1.89 0.71 -1.91", "Si -0.70 1.90 1.92", "Si 0.71 -1.89 -1.92"]}, {"method": "HSE06, with r²SCAN's change to the finer mesh in its energy", "charge": -1, "stable_for_fermi_levels_eV": [0.41, 0.87], "net_spin_μB": 2, "structure": "One Al lies between the sites, with 6 Si at 2.74 to 2.76 Å. A 4-fold site of Si is empty, 1.17 Å from the Al. A 4-fold site of Si is empty, 1.19 Å from the Al. The two empty sites are 2.36 Å apart. Its largest moments, in μB, are 0.20 on Si, 0.20 on Si, 0.19 on Si, 0.19 on Si, 0.18 on Si and 0.18 on Si.", "energy_eV": {"HSE06": 739.142}, "of_which_Kumagai_Oba_correction_eV": 0.163, "nearest_atoms": ["Al 0.01 0.00 0.00", "Si 1.88 1.88 -0.70", "Si 0.70 -1.89 -1.88", "Si -1.88 -1.88 0.70", "Si -1.89 0.71 -1.88", "Si 1.88 -0.71 1.87", "Si -0.71 1.88 1.87"], "next_state_found": {"method": "HSE06, with r²SCAN's change to the finer mesh in its energy", "higher_by_eV": {"HSE06": 0.13}, "net_spin_μB": 0, "structure": "One Al lies between the sites, with 6 Si at 2.70 to 2.77 Å. A 4-fold site of Si is empty, 1.18 Å from the Al. A 4-fold site of Si is empty, 1.17 Å from the Al. The two empty sites are 2.36 Å apart."}}, {"method": "HSE06, with r²SCAN's change to the finer mesh in its energy", "charge": -2, "stable_for_fermi_levels_eV": [0.87, 1.14], "net_spin_μB": 1, "structure": "One Al lies between the sites, with 6 Si at 2.70 to 2.74 Å. A 4-fold site of Si is empty, 1.17 Å from the Al. A 4-fold site of Si is empty, 1.19 Å from the Al. The two empty sites are 2.36 Å apart. Its largest moments, in μB, are 0.14 on Si, 0.14 on Si, 0.14 on Si and 0.14 on Si.", "energy_eV": {"HSE06": 740.012}, "of_which_Kumagai_Oba_correction_eV": 0.519, "nearest_atoms": ["Al 0.00 0.00 0.00", "Si 1.85 1.85 -0.69", "Si -1.85 -1.85 0.69", "Si -0.70 1.85 1.89", "Si 1.85 -0.70 1.89", "Si 0.70 -1.85 -1.88", "Si -1.85 0.70 -1.88"]}, {"method": "HSE06, with r²SCAN's change to the finer mesh in its energy", "charge": -3, "stable_for_fermi_levels_eV": null, "net_spin_μB": 0, "structure": "One Al lies between the sites, with 6 Si at 2.69 Å. A 4-fold site of Si is empty, 1.18 Å from the Al. A 4-fold site of Si is empty, 1.18 Å from the Al. The two empty sites are 2.36 Å apart.", "energy_eV": {"HSE06": 741.149}, "of_which_Kumagai_Oba_correction_eV": 1.062}], "search": {"charges_tried": [-5, -4, -3, -2, -1, 0, 1, 2, 3], "r2SCAN_relaxations_in_the_small_cell": 373, "r2SCAN_relaxations_in_the_main_cell": 30, "HSE06_relaxations": 8}, "host_crystal": {"lattice": "relaxed in r²SCAN", "primitive_cell_Å": ["0.0000 2.7221 -2.7221", "-2.7221 -2.7221 0.0000", "0.0000 2.7221 2.7221"], "atoms_Å": ["Si -2.0415 0.6805 -2.0416", "Si -0.6805 2.0416 2.0416"], "static_permittivity_in_r2SCAN_xx_yy_zz": [11.7, 11.7, 11.7], "supercells": {"small": {"atoms": 64, "nearest_image_Å": 10.9}, "main": {"atoms": 216, "nearest_image_Å": 16.3, "matrix": [[-3, -6, -3], [-3, 0, 3], [-3, 0, -3]], "k_point": [0.23, -0.23, -0.25]}, "large": {"atoms": 512, "nearest_image_Å": 21.8}}}, "notes_on_the_results": {"notes_with_values_in_HSE06_unless_they_name_another_method": ["v_Si(0) has another spin within 0.1 eV, so its spin is undecided.", "v_Si(-1) has another spin within 0.1 eV, so its spin is undecided.", "v_Si(-2) has more of the host's atoms off their sites than at 0, so its further carriers may be held by the rearranged host as much as by the defect."]}, "run_times": ["search of many r²SCAN relaxations, four at a time, in the small cell, 14 runs (63 to 64 atoms): 233 to 891 s each on 16 vCPUs (AMD EPYC).", "r²SCAN relaxation, in the main cell, 34 runs: 58 to 2,498 s each on 8 vCPUs (AMD EPYC).", "HSE06 band edges, in the primitive cell (2 atoms): 7 s on 32 vCPUs (AMD EPYC).", "r²SCAN band edges, in the primitive cell, 2 runs (2 atoms): 6 to 14 s each on 32 vCPUs (AMD EPYC).", "HSE06 relaxation, in the main cell, 9 runs: 7 to 26 s each on one H100.", "r²SCAN single point, in the main cell on 2×2×2 k-points, 17 runs: 79 to 289 s each on 16 vCPUs (AMD EPYC).", "r²SCAN single point, in the main cell, 7 runs: 49 to 180 s each on 8 vCPUs (AMD EPYC).", "r²SCAN relaxation, in the large cell: 113 s on 32 vCPUs (AMD EPYC).", "r²SCAN relaxation, in the large cell, 5 runs: 9 to 17 s each on one H100."]}